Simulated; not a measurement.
{"formula": "TiFeIr2", "space_group": "P4/mmm", "property": "magnetocrystalline anisotropy and orbital moments", "method": {"name": "r²SCAN with spin–orbit coupling, in the projected form, by second variation, summed by tetrahedra", "program": "dft", "known_error": "On 20 ferromagnetic metals in our tests, given their measured structures and orders, it had the measured easy direction for 16 and the anisotropy constant within a factor of two for 10, but another order can reverse its sign. r²SCAN has no unique form for spins that can tilt. On 60 random magnets with small cells, in the DFT code but with smearing, older PAW data and coarser k-meshes, the spin–orbit part in its multicollinear form, which we trust less, differed from the projected form's by a median of 21%, and had the other sign for 6. In the projected form, second variation came within 10% of self-consistent runs for 56 of the 58 of those that had both."}, "notes": ["With so heavy an element, second variation can be a third off a self-consistent result.", "The anisotropy is for 0 K, and includes the dipolar energy. We haven't tested the orbital moments against measurements.", "The remaining notes are on the crystal's structure and ground state.", "r²SCAN puts the magnetic metals Cr, Fe and Co too low in energy beside many of their compounds, so one that has been made can seem unstable, most of all where that element is among its competing phases.", "r²SCAN can give a metal moments that are too large, or that the real one lacks, and can choose the wrong order."], "structure": {"cell": {"a": 4.007, "c": 3.475}, "sites": [["Ti", "1a", 0, 0, 0], ["Fe", "1c", 0.5, 0.5, 0], ["Ir", "2e", 0, 0.5, 0.5]], "relaxed_in": "r²SCAN", "starting_structure": "a calculated one from the Alexandria database"}, "values": {"anisotropy_constant_MJ_per_m3": 7.81, "anisotropy_energy_meV_per_magnetic_atom": 2.7, "easy_axis": "c", "direction_is_clear_of_the_k_point_error": true, "orbital_moments_μB": {"spins along c": {"Fe": 0.06}, "spins along a": {"Fe": 0.085}}}, "ground_state": {"method": "r²SCAN", "program": "dft", "energy_above_hull_meV_per_atom": 11, "magnetic_order": "antiferromagnetic"}, "notes_on_the_results": {"notes": ["In the calculated order, spins are parallel out to 3.48 Å, and opposed in all of the Fe–Fe pairs at 4.01 Å and in all at 5.30 Å. The real crystal's pattern can be another.", "Spin–orbit coupling is added to the collinear state by second variation. In r²SCAN the spin moments within atomic spheres are Fe ±3.12 μB.", "The easy axis is c. Spins at right angles to it, along a, cost 2.72 meV per magnetic atom more, so K = 7.81 MJ/m³, to within about 0.33 from the k-points and how they are summed.", "In meV per magnetic atom, the energy along a less that along c is made of +2.45 from spin–orbit coupling in second variation with smearing, +0.23 from removing the smearing and +0.04 from the dipolar fields between the atoms (without a sample's shape). Half the change in each element's spin–orbit energy is Ti −0.06, Fe −0.37, Ir +2.47. That splits what two elements cause together equally between them, and would add up to the first part if second order were exact.", "Orbital moments are means over a site's atoms, projected on orthogonalised (Löwdin) atomic orbitals, in second variation, and positive where parallel to the atom's spin.", "The dipolar part is summed over the spin density of the run without spin–orbit coupling. It leaves out each atom's field on itself, taking an atom to be all the points that lie nearest to it.", "In its projected form, r²SCAN sees the spin density only along the direction that is being tested, so a tilt of the spins away from that direction has no exchange field.", "The finest k-mesh has 3,456 points. The directions' energies are summed on it by tetrahedra, which have no smearing but converge more slowly with the k-mesh. The density, the spin and orbital moments and the elements' shares have a Gaussian smearing of 0.1 eV. The PAW data and the cutoff, of 627 eV, are the defaults of the DFT code."]}, "run_times": {"this_property": ["r²SCAN single point (8 atoms, 432 k-points, spin-polarised): 43 s on 4 vCPUs (Intel Xeon).", "NumPy and SciPy, dipolar sum over the spin density: 7 s on 4 vCPUs (Intel Xeon).", "r²SCAN single point with force-theorem magnetic anisotropy, continued from the converged state (8 atoms, 432 k-points, 3,456-point k-mesh for the non-self-consistent bands, spin-polarised): 7.9 min on 4 vCPUs (Intel Xeon).", "Together these used 35 vCPU-minutes."]}}